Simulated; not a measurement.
{"formula": "AcAg3F8", "space_group": "Cm", "property": "relaxed structure and formation energy", "method": {"name": "r²SCAN", "program": "dft", "known_error": "On oxides and halides in our tests, it missed measured formation enthalpies by 0.07 eV per atom and volumes by 1% on average."}, "notes": ["A learned potential took the relaxation's first steps, and DFT finished it. No distortion of lower symmetry was looked for, except any that an order of spins or orbitals brings, so the crystal may be unstable against one.", "The values with spin–orbit coupling rest on a further run, with no atom moved and the spins started along c. All the others leave it out.", "The hull is built from a list of measured and predicted phases of these elements, in the same method. Most of those were relaxed by a learned potential and then loosely by DFT, which in a few left the potential's cell as it was.", "In our tests the cohesive energies of 22 transition metals missed by 0.4 eV per atom on average, and a compound carries its elements' errors in proportion.", "A label such as Ag1 counts that element's sites, in the structure's order.", "The formation energy is relative to fcc Ag, fcc Ac and F₂ molecules.", "Our list of phases has no other structure of this formula, so none was compared.", "Actinium has no stable isotope, so this crystal is radioactive.", "Its gap is called direct or indirect in the zone of the magnetic cell, which is twice as large as the crystal's primitive cell and folds its bands.", "r²SCAN can choose the wrong magnetic order, or give one to a crystal that really has none."], "caution": "Some of these results are doubtful; see the notes after them.", "values": {"formation_energy_eV_per_atom": -2.297, "energy_above_hull_meV_per_atom": 88, "cohesive_energy_eV_per_atom": 3.89, "band_gap_eV": 0.55, "gap_is_direct": true, "least_direct_gap_eV": 0.55, "density_g_per_cm3": 5.77, "volume_Å3_per_atom": 16.84, "magnetic_order": "antiferromagnetic", "kind_of_order_is_decided_in_this_method": true, "net_moment_μB_per_formula_unit": 0.0, "formation_energy_with_spin_orbit_eV_per_atom": -2.297, "band_gap_with_spin_orbit_eV": 0.5, "dimensions_of_bonding": 3, "is_polar": true, "nearest_neighbours_Å": {"Ag–F": 2.04, "Ac–F": 2.44}, "neighbours": {"Ag1": "4 F at 2.04 to 2.14 Å [AgF₄ square, angles 83 to 94°]", "Ag2": "6 F at 2.19 to 2.48 Å", "Ag3": "6 F (5 at 2.15 to 2.39 and 1 at 2.71 Å)", "Ac": "10 F at 2.44 to 2.92 Å", "F1": "2 Ag at 2.04 and 2.27 Å (149° apart) and 1 Ac at 2.68 Å", "F2": "3 Ag (1 at 2.05, 1 at 2.19 and 1 at 2.48 Å, the nearest two 154° apart)", "F3": "2 Ag at 2.15 and 2.19 Å (155° apart) and 2 Ac at 2.92 Å", "F4": "1 Ag at 2.19 Å and 2 Ac at 2.60 Å", "F5": "2 Ac at 2.49 Å and 1 Ag at 2.71 Å", "F6": "2 Ag at 2.34 Å and 1 Ac at 2.44 Å", "F7": "3 Ag (1 at 2.14 and 2 at 2.39 Å) and 1 Ac at 2.63 Å", "F8": "2 Ag at 2.07 and 2.35 Å and 1 Ac at 2.51 Å"}, "shortest_distances_of_other_pairs_Å": {"Ag–Ag": 3.53, "Ag–Ac": 3.6}, "lowest_mixture_of_other_formulas": [{"formula": "AgF2", "space_group": "Pbca", "share_of_atoms": 0.375, "formation_energy_eV_per_atom": -1.328, "structure_is_from": "the Materials Project"}, {"formula": "AcF3", "space_group": "P6_3cm", "share_of_atoms": 0.333, "formation_energy_eV_per_atom": -4.577, "structure_is_by_analogy": true}, {"formula": "Ag3F4", "space_group": "I-42d", "share_of_atoms": 0.292, "formation_energy_eV_per_atom": -1.241, "structure_is_by_analogy": true}], "energy_above_that_mixture_meV_per_atom": 88}, "structure": {"cell": {"a": 14.671, "b": 4.169, "c": 6.61, "beta": 91.48}, "sites": [["Ag", "2a", 0, 0, 0], ["Ag", "2a", 0.1322, 0, 0.4531], ["Ag", "2a", 0.2812, 0, 0.0113], ["Ac", "2a", 0.855, 0, 0.5531], ["F", "2a", 0.0274, 0, 0.6993], ["F", "2a", 0.1361, 0, 0.0783], ["F", "2a", 0.2345, 0, 0.6998], ["F", "2a", 0.3364, 0, 0.3217], ["F", "2a", 0.4095, 0, 0.7237], ["F", "2a", 0.7007, 0, 0.4044], ["F", "2a", 0.8551, 0, 0.9515], ["F", "2a", 0.9837, 0, 0.3099]], "relaxed_in": "r²SCAN", "before_relaxation": {"source": "a calculated one from the Alexandria database", "space_group": "Cm", "cell": {"a": 14.987, "b": 4.187, "c": 6.765, "beta": 91.91}, "sites": [["Ag", "2a", 0, 0, 0], ["Ag", "2a", 0.1253, 0, 0.4608], ["Ag", "2a", 0.2775, 0, 0.0063], ["Ac", "2a", 0.853, 0, 0.5411], ["F", "2a", 0.0312, 0, 0.705], ["F", "2a", 0.1355, 0, 0.0713], ["F", "2a", 0.2331, 0, 0.6966], ["F", "2a", 0.3356, 0, 0.3071], ["F", "2a", 0.4098, 0, 0.688], ["F", "2a", 0.7031, 0, 0.401], ["F", "2a", 0.858, 0, 0.9332], ["F", "2a", 0.9844, 0, 0.3101]]}}, "notes_on_the_results": {"notes": ["Through its 4 F, Ag1 shares edges with 1 Ag and 1 Ac, and corners with 4 Ag (Ag–F–Ag 115 to 154°) and 1 Ac. Through its 6 F, Ag2 shares edges with 1 Ag and 3 Ac, and corners with 5 Ag (Ag–F–Ag 104 to 155°). Through its 6 F, Ag3 shares faces with 2 Ac, and corners with 7 Ag (Ag–F–Ag 104 to 155°) and 2 Ac. Through its 10 F, Ac shares faces with 2 Ag and 2 Ac, edges with 4 Ag, and corners with 3 Ag.", "Without a U, the gap in r²SCAN of a compound with moments on an open d shell can be several times too narrow."]}, "run_times": {"relaxation_and_ground_state": ["The learned potential PET-MAD, first guess at the structure, which DFT may not use (12 atoms): 11 s on 4 vCPUs (AMD EPYC).", "r²SCAN single point, 9 runs (12 atoms): from 30 s (98 k-points, light settings) to 2.1 min (48 k-points, spin-polarised) on 4 vCPUs (Intel Xeon), summing to 9.2 min.", "r²SCAN single point, 26 runs (spin-polarised): from 32 s (12 atoms, 120 k-points, light settings) to 2.8 min (24 atoms, 60 k-points, light settings) on 16 vCPUs, summing to 31 min.", "r²SCAN relaxation, 7 runs: from 76 s (12 atoms, 200 k-points, spin-polarised, 2 steps) to 11 min (12 atoms, 192 k-points, spin-polarised, 23 steps) on 16 vCPUs, summing to 34 min.", "r²SCAN single point with band energies, 3 runs (24 atoms, spin-polarised): from 73 s (36 k-points, bands at 15 k-points) to 5.4 min (96 k-points, bands at 197 k-points) on 16 vCPUs (Intel Xeon), summing to 11 min.", "r²SCAN+SOC single point with band energies (24 atoms, 36 k-points, bands at 15 k-points): 9.8 min on 16 vCPUs (Intel Xeon).", "Together these used 23 vCPU-hours."]}}